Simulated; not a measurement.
{"formula": "Sr2AgO3", "space_group": "Immm", "property": "relaxed structure and formation energy", "method": {"name": "r²SCAN", "program": "dft", "known_error": "On oxides and halides in our tests, it missed measured formation enthalpies by 0.07 eV per atom and volumes by 1% on average. Its competing phases and elements may have used one too. Put on one zero, their energies agreed within 0.13 meV per atom in nine of ten, but about one magnetic run in fifty ended in another state."}, "notes": ["A learned potential took the relaxation's first steps, and DFT finished it. No distortion of lower symmetry was looked for, except any that an order of spins or orbitals brings, so the crystal may be unstable against one.", "The hull is built from a list of measured and predicted phases of these elements, in the same method. Most of those were relaxed by a learned potential and then loosely by DFT, which in a few left the potential's cell as it was.", "In our tests the cohesive energies of 22 transition metals missed by 0.4 eV per atom on average, and a compound carries its elements' errors in proportion.", "The states at the Fermi level are averaged over about 0.1 eV.", "A label such as O1 counts that element's sites, in the structure's order.", "The formation energy is relative to fcc Ag, fcc Sr (ferromagnetic in r²SCAN, unlike the real metal; the moments lower that metal by about 8 meV per Sr atom) and O₂ molecules.", "Our list of phases has no other structure of this formula, so none was compared."], "caution": "Some of these results are doubtful; see the notes after them.", "structure": {"cell": {"a": 3.466, "b": 4.157, "c": 13.043}, "sites": [["Ag", "2a", 0, 0, 0], ["Sr", "4i", 0, 0, 0.3511], ["O", "2d", 0.5, 0, 0.5], ["O", "4i", 0, 0, 0.1634]], "relaxed_in": "r²SCAN", "before_relaxation": {"source": "a calculated one, made by putting other elements into a structure from the Materials Project or the Crystallography Open Database and relaxing it with the learned potential PET-OMat", "space_group": "Immm", "cell": {"a": 3.531, "b": 4.188, "c": 13.144}, "sites": [["Ag", "2a", 0, 0, 0], ["Sr", "4i", 0, 0, 0.351], ["O", "2d", 0.5, 0, 0.5], ["O", "4i", 0, 0, 0.164]]}}, "values": {"formation_energy_eV_per_atom": -2.111, "energy_above_hull_meV_per_atom": 0, "cohesive_energy_eV_per_atom": 4.61, "band_gap_eV": 0.0, "states_at_fermi_level_per_eV_per_atom": 0.1, "unenhanced_sommerfeld_coefficient_mJ_per_K2_per_mol_of_atoms": 0.24, "density_g_per_cm3": 5.85, "volume_Å3_per_atom": 15.66, "magnetic_order": "none", "dimensions_of_bonding": 3, "is_polar": false, "nearest_neighbours_Å": {"Ag–O": 2.08, "Sr–O": 2.45}, "neighbours": {"Ag": "4 O (2 at 2.08 and 2 at 2.13 Å) [AgO₄ square]", "Sr": "7 O (1 at 2.45, 2 at 2.60 and 4 at 2.71 Å)", "O1": "2 Ag at 2.08 Å (180° apart) and 4 Sr at 2.60 Å", "O2": "1 Ag at 2.13 Å and 5 Sr (1 at 2.45 and 4 at 2.71 Å)"}, "shortest_distances_of_other_pairs_Å": {"Ag–Sr": 3.33, "Ag–Ag": 3.47, "Sr–Sr": 3.47}, "lowest_mixture_of_other_formulas": [{"formula": "SrAgO2", "space_group": "P4/mmm", "share_of_atoms": 0.667, "formation_energy_eV_per_atom": -1.663, "structure_is_from": "the Materials Project"}, {"formula": "SrO", "space_group": "Fm-3m", "share_of_atoms": 0.333, "formation_energy_eV_per_atom": -2.976, "structure_is_from": "the Materials Project"}], "energy_above_that_mixture_meV_per_atom": -10}, "notes_on_the_results": {"notes": ["Through its 4 O, Ag shares edges with 8 Sr, and corners with 2 Ag (Ag–O–Ag 180°) and 2 Sr. Through its 7 O, Sr shares faces with 2 Sr, edges with 4 Ag and 7 Sr, and corners with 1 Ag and 6 Sr.", "The relaxed crystal is itself among the listed phases, one built by analogy with a form of Sr₂CuO₃.", "No lower state came from starting with parallel or opposed spins.", "By the formula's charges, there are holes on its Ag or its anions, which r²SCAN may spread too far. So the real crystal may have moments or a gap, as most other salts with such holes do in our calculations."]}, "run_times": {"relaxation_and_ground_state": ["The learned potential PET-MAD, first guess at the structure, which DFT may not use (6 atoms): 9 s on 4 vCPUs (AMD EPYC).", "r²SCAN single point, 10 runs: from 3 s (6 atoms, 240 k-points, light settings) to 14 s (6 atoms, 972 k-points) on 4 vCPUs (AMD EPYC), summing to 79 s.", "r²SCAN single point (12 atoms, 144 k-points, spin-polarised, light settings): 8 s on 16 vCPUs (Intel Xeon).", "r²SCAN relaxation (6 atoms, 405 k-points, 5 steps): 12 s on 4 vCPUs (AMD EPYC).", "r²SCAN single point with band energies (6 atoms, 480 k-points, bands at 363 k-points): 11 s on 16 vCPUs (AMD EPYC).", "Together these used 12 vCPU-minutes."]}}